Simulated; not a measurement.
{"series": "The size of F on a site of C in metals", "what_changes": "the host", "about": "These values are gathered from the members' own records, and the series may have further members that aren't given here. A pair of members is compared in the methods that have both. The methods disagree on it if two put it in opposite orders, each by more than any stated margin, and it's otherwise too close to tell if one is within that margin. Signs are counted likewise. A percentage is null where the mean size is within the margin. Agreement between methods doesn't show that they're right.", "quantities": [{"quantity": "the relaxation volume, in Å³", "methods_and_checks": ["Plane-wave PAW DFT, from supercells' stresses, with each method on its own lattice. On about 4×4×4 k-points the main method (PBEsol, or RPBE in Fe, Co and Ni) missed 63 measured volumes of solutes and vacancies in elemental metals by just over 25% of their mean size on average, with every clear sign right, which narrowly fails a mark that was set beforehand. It was worst in iron and for both vacancies that were checked, whose contractions came out about twice the measured ones. No compound was checked. The series' departures from straight lines depend on the k-mesh, and are unsure."], "members": [{"member": "rock-salt TaC", "PBEsol": 4.9, "r²SCAN": 5.3, "RPBE": 6.0}, {"member": "rock-salt TiC", "PBEsol": 3.1, "r²SCAN": 2.9, "RPBE": 3.9}], "agreement": {"margin": 0.7, "all methods": {"on_each_member's_sign": {"agree": 2, "disagree": 0}, "on_each_pair's_order": {"agree": 1, "disagree": 0}}, "r²SCAN against PBEsol": {"on_each_member's_sign": {"agree": 2, "disagree": 0}, "on_each_pair's_order": {"agree": 1, "disagree": 0}, "mean_difference": 0.1, "mean_absolute_difference_as_percent_of_the_mean_size": 7.5, "mean_absolute_difference_in_changes_between_members_as_percent_of_their_mean_size": 33.3}, "RPBE against PBEsol": {"on_each_member's_sign": {"agree": 2, "disagree": 0}, "on_each_pair's_order": {"agree": 1, "disagree": 0}, "mean_difference": 0.95, "mean_absolute_difference_as_percent_of_the_mean_size": 23.7, "mean_absolute_difference_in_changes_between_members_as_percent_of_their_mean_size": 16.7}}}]}